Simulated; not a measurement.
{"formula": "Hf4Zn3In", "space_group": "Pmmm", "property": "plasma frequency and Fermi velocity", "method": {"name": "r²SCAN", "program": "The DFT code and BoltzTraP2 26.3.1", "known_error": "In our tests on 28 metals, its plasma frequencies missed the measured ones by 13% in the median and were mostly too high, most of all in the magnets Fe and FeSn, at 1.7 and 2.6 times the measured."}, "notes": ["BoltzTraP2 interpolated the bands from 1578 irreducible k-points. The sums over the Fermi surface are at 300 K, without spin–orbit coupling. The plasma frequency is Drude's, unscreened. All electrons are taken to have one mean free path λ, which isn't calculated. Correlations that make electrons heavier are left out."], "caution": "The crystal's structure or ground state is in some doubt; see the notes after the results.", "values": {"plasma_frequency_eV": 3.64, "rms_fermi_velocity_1e5_m_per_s": 3.88, "resistivity_times_mean_free_path_1e-16_ohm_m2": 15.6, "lowest_plasma_frequency_eV": 3.14, "highest_plasma_frequency_eV": 3.86, "resistivity_times_mean_free_path_along_best_axis_1e-16_ohm_m2": 13.7, "resistivity_times_mean_free_path_along_worst_axis_1e-16_ohm_m2": 21.2}, "structure": {"cell": {"a": 3.953, "b": 4.354, "c": 8.682}, "sites": [["Hf", "1a", 0, 0, 0], ["Hf", "1c", 0, 0, 0.5], ["Hf", "2r", 0, 0.5, 0.2402], ["Zn", "1f", 0.5, 0.5, 0], ["Zn", "2s", 0.5, 0, 0.2439], ["In", "1h", 0.5, 0.5, 0.5]], "relaxed_in": "r²SCAN", "starting_structure": "a calculated one from the Alexandria database"}, "ground_state": {"method": "r²SCAN", "program": "dft", "energy_above_hull_meV_per_atom": 65, "magnetic_order": "none"}, "notes_on_the_results": {"notes": ["The plasma frequency is 3.86 eV along c, 3.86 along b and 3.14 along a, with a root mean square of 3.64. On their own k-mesh, these sums have 0.63 states per eV and atom at the Fermi level.", "The resistivity times λ is 13.7 × 10⁻¹⁶ Ω m² along c, 13.8 along b and 21.2 along a, with a harmonic mean of 15.6.", "The remaining notes are on the crystal's structure and ground state.", "The crystal's relaxation moved far from the starting structure."]}, "run_times": {"this_property": ["r²SCAN single point with band energies (8 atoms, 320 k-points, bands at 100 k-points): 22 s on 4 vCPUs (Intel Xeon).", "r²SCAN single point with band energies, 6 runs (8 atoms, 320 k-points): from 10 s (bands at 320 k-points) to 42 s (bands at 1,578 k-points) on 16 vCPUs, summing to 2.3 min.", "BoltzTraP2, band interpolation and Boltzmann transport, 4 runs (8 atoms, 8 bands): from 4 s (100 irreducible k-points) to 14 s (1,578 irreducible k-points) on 4 vCPUs (Intel Xeon), summing to 27 s.", "Together these used 40 vCPU-minutes."]}}